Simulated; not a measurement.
{"formula": "Y2Ir3GaSi4", "space_group": "P-4m2", "property": "electric field gradients and quadrupole couplings", "method": {"name": "r²SCAN", "program": "dft", "known_error": "These runs use's own PAW data, which differ from the ground state's."}, "notes": ["The gradients are for atoms at rest. Vzz is the tensor's principal value of largest size. A coupling is the size of eQVzz/h, for the isotope's tabulated quadrupole moment Q (Stone, IAEA, INDC(NDS)-0833, 2021). A site's number counts its element's sites in the structure's order.", "Spin–orbit coupling is left out, which can move the gradients at and beside Ir. In our tests it moved some heavy elements' by next to nothing, and Bi's in Bi₂Se₃ by over half."], "caution": "Some of these results are doubtful; see the notes after them.", "values": {"sites": {"Y": {"Vzz_1e21_V_per_m2": 4.66, "asymmetry": 0.32}, "Ir1": {"Vzz_1e21_V_per_m2": -17.9, "asymmetry": 0.0, "Vzz_axis": "along c", "isotope": "191Ir", "quadrupole_coupling_size_MHz": 353, "highest_NQR_line_MHz": 176}, "Ir2": {"Vzz_1e21_V_per_m2": -2.66, "asymmetry": 0.68, "Vzz_axis": "at right angles to c", "isotope": "191Ir", "quadrupole_coupling_size_MHz": 52.4, "highest_NQR_line_MHz": 28.1}, "Ga": {"Vzz_1e21_V_per_m2": -4.39, "asymmetry": 0.0, "isotope": "69Ga", "quadrupole_coupling_size_MHz": 18.1, "highest_NQR_line_MHz": 9.07}, "Si1": {"Vzz_1e21_V_per_m2": -1.31, "asymmetry": 0.0}, "Si2": {"Vzz_1e21_V_per_m2": -1.19, "asymmetry": 0.0}, "Si3": {"Vzz_1e21_V_per_m2": 2.28, "asymmetry": 0.17}}}, "structure": {"cell": {"a": 4.083, "c": 10.1}, "sites": [["Y", "2g", 0, 0.5, 0.2559], ["Ir", "1a", 0, 0, 0], ["Ir", "2g", 0, 0.5, 0.6246], ["Ga", "1b", 0.5, 0.5, 0], ["Si", "1c", 0.5, 0.5, 0.5], ["Si", "1d", 0, 0, 0.5], ["Si", "2g", 0, 0.5, 0.8567]], "relaxed_in": "r²SCAN", "starting_structure": "a calculated one from the Alexandria database"}, "ground_state": {"method": "r²SCAN", "program": "dft", "energy_above_hull_meV_per_atom": 87, "magnetic_order": "none"}, "notes_on_the_results": {"notes": ["By Löwdin's projections in the DFT code, Ir1's d orbitals hold 8.16 electrons, and dxy + dx²−y² − (dxz + dyz)/2 − dz² is 0.00, with z along the axis of Vzz; Ir2's d orbitals hold 8.18 electrons, and dxy + dx²−y² − (dxz + dyz)/2 − dz² is +0.01, with z along the axis of Vzz. These counts move charge from anions to cations, so they compare only between sites with like neighbours, and to about 0.03 electron. A positive imbalance makes Vzz more positive, but uneven p orbitals, which aren't counted, often outweigh it.", "The gradient at Ir1 and Ir2 is less sure than the known error says.", "At Y, Ga, Si1, Si2 and Si3, a coarser mesh of k-points may change the gradient by up to a quarter, or by 0.04 × 10²¹ V/m² where it is small."]}, "run_times": {"this_property": ["r²SCAN single point with electric field gradients (10 atoms, 2,312 k-points): 2.2 min on 4 vCPUs (Intel Xeon).", "r²SCAN single point with electric field gradients on a coarser k-mesh as a check (10 atoms, 1,152 k-points): 85 s on 4 vCPUs (Intel Xeon).", "r²SCAN single point (10 atoms, 576 k-points): 32 s on 4 vCPUs (AMD EPYC).", "Together these used 16 vCPU-minutes."]}}